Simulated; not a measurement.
{"material": "monolayer GaSe on Fe(110)", "family": "contacts to monolayer semiconductors", "design": {"channel": "GaSe", "contact": "Fe", "face": null}, "method": "r²SCAN+rVV10 with PAW at 420 eV and 0.1 eV of Gaussian smearing relaxes one sheet on a slab at least 6.5 Å thick, from a structure that the learned potential PET-MAD has chosen and relaxed. A metal's values are the mean of two thicknesses. The free sheet's band edges are HSE06's, with spin–orbit shifts from r²SCAN in VASP.", "check_against_measurements": {"summary": "Against published spectra of 18 monolayers on clean conductors (such as those of Bruix et al.), hole barriers were 0.20 eV off (root mean square, and 0.64 at worst), and the change from one channel to another 0.13 eV off, while three monolayer transistors' electron barriers (Xing et al. and Liu et al.) were 0.16 to 0.63 eV under the calculated ones. The change from one contact to another is much less sure: in those spectra it was 0.23 eV off, no better than predicting no change (0.20), and in devices, mostly of thicker flakes that were calculated as one sheet, it was 0.34 eV off against 0.42, a gain that rests on one laboratory's series, with only 5 of 14 large calculated changes measured at half their size or more. One more measured contact gave no result, as its relaxation didn't settle. A later comparison, with one spectrum each of MoSSe, WSSe, PtTe₂, phosphorene, arsenene and PbI₂ (such as that of Sakano et al.), was worse: their hole barriers were 0.38 eV off (0.73 for phosphorene), and a change of channel 0.41 eV, against 0.73 for predicting none. Beyond those, only the dichalcogenides of Mo and W, PtSe₂, InSe and GaSe were compared. The other properties, the metallic compounds and most of the other contacts weren't.", "properties": {"electron barrier": {"bar": "missed, with an error of 0.23 eV in a change of contact in spectra, against 0.20 for predicting no change, though it met the bar in devices and, over all the spectra, for a change of channel", "least_change_taken_as_resolved": "0.45 eV"}, "hole barrier": {"bar": "missed, with an error of 0.23 eV in a change of contact in spectra, against 0.20 for predicting no change, though it met the bar in devices and, over all the spectra, for a change of channel", "least_change_taken_as_resolved": "0.45 eV"}}, "failed": {"a barrier's change between two contacts, against spectra": "an error in a change of 0.23 eV, against a bar of 0.40 and 0.20 for predicting no change, though it beat that against devices"}}, "no_result": "The atoms were still rearranging after 21 steps of relaxation.", "run_times": ["starting structure from the learned potential PET-MAD, 2 runs (131 to 150 atoms): 62 to 75 s each on 16 vCPUs (AMD EPYC).", "r²SCAN+rVV10 relaxation in our DFT code, 4 runs (131 to 150 atoms): 4,692 to 6,128 s each on 60 vCPUs (AMD EPYC, Intel Xeon).", "r²SCAN+rVV10 single point in our DFT code (131 atoms): 5,719 s on 60 vCPUs (AMD EPYC).", "r²SCAN+rVV10 single points on the whole and its two parts in our DFT code (131 atoms): 1,642 s on 60 vCPUs (AMD EPYC)."]}